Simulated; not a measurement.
{"formula": "NaAg2UCl8", "space_group": "P-1", "property": "magnetic ordering temperature, exchange couplings and magnons", "method": {"name": "r²SCAN+U (U = 1 eV on uranium) fit to collinear orders' energies, with a classical Monte Carlo", "program": "The DFT code and UppASD 6.0.2", "known_error": "Our tests had too few crystals with such spins to give its error."}, "notes": ["These values belong to the calculated collinear order, which may well not be the real one, and another order would have others.", "The couplings are from the energies of collinear orders, with the relaxed crystal held. 14 runs were made, in cells of up to 24 atoms. The k-meshes have 30 to 36 points.", "The Curie–Weiss temperature is much rougher than an ordering temperature, and can have the wrong sign where couplings compete.", "With the same couplings, quantum spins S would have mean-field and Curie–Weiss temperatures (S + 1)/S times as large as these classical ones.", "With a U the couplings and magnons may still be too strong. Classical spins order too low, which can hide that in the temperature.", "The remaining notes are on the crystal's structure and ground state.", "The ground state's moments on uranium are the spins alone, without the orbital moments that spin–orbit coupling brings. The real moments on uranium, and their order, may be quite different, or they may vanish.", "In our tests on UO₂, CeO₂ and CeF₃, the gap in r²SCAN+U was about 1 to 3 eV too narrow (against the measured gaps in Chen and Kaltsoyannis, J. Phys. Chem. C 126, 11426, 2022; Lukens et al., Chemical Science, 2023; and Itoh et al., Journal of Luminescence, 2009).", "With spin–orbit coupling a gap in r²SCAN+U is usually too narrow, so it needn't be nearer the real one than the gap without.", "r²SCAN+U can choose the wrong magnetic order, or give one to a crystal that really has none."], "caution": "Some of these results are doubtful; see the notes after them.", "values": {"curie_temperature_K": null}, "structure": {"cell": {"a": 6.504, "b": 6.617, "c": 8.41, "alpha": 105.45, "beta": 90.85, "gamma": 101.64}, "sites": [["Na", "1a", 0, 0, 0], ["Ag", "2i", 0.4798, 0.6607, 0.1737], ["U", "1b", 0, 0, 0.5], ["Cl", "2i", 0.0916, 0.751, 0.2306], ["Cl", "2i", 0.1298, 0.7858, 0.6713], ["Cl", "2i", 0.3656, 0.2385, 0.5262], ["Cl", "2i", 0.3848, 0.2442, 0.0802]], "relaxed_in": "r²SCAN+U (U = 1 eV on uranium)", "starting_structure": "a calculated one from the Alexandria database"}, "ground_state": {"method": "r²SCAN+U", "program": "dft", "energy_above_hull_meV_per_atom": 53, "magnetic_order": "ferromagnetic", "kind_of_order_is_decided_in_this_method": false}, "notes_on_the_results": {"notes": ["The fit is too poor for any of the figures below to be given as a value. Such a misfit comes from couplings of more than two spins, from orbitals that are filled differently in different orders, or from longer couplings than could be fitted.", "They are fitted to E = −Σ J e·e over pairs of unit vectors, so a positive J favours parallel spins. There are 5 couplings, out to 9.2 Å, which take in those of longer bonds. Of the couplings, 2 are too small to tell from none, and taken as none. The fit misses the energies by 0.02 meV per spin, where those energies span 0.15 meV per spin. The spins are U 1.0 μB, by the orders' net moments. Spin–orbit coupling is left out, and the functional describes the f moments of U badly, so what follows may be far from the truth.", "The chief couplings in meV, each with the first atom's number of such neighbours: U–U +0.02 (2 at 6.50 Å), −0.04 (2 at 8.29 Å), −0.01 (2 at 9.21 Å).", "All of one atom's couplings add up to: U −0.08 meV.", "Cooled in UppASD, the model ends in another collinear order, 0.12 meV per spin below this order. In that state the U–U pairs at 8.29 Å that are parallel in this order have a mean cosine of −1.00, and the U–U pairs at 9.21 Å that are parallel in this order have a mean cosine of −1.00.", "In a classical Monte Carlo (UppASD) the cooled state orders at 0.40 K, against 0.60 K in mean field. That state isn't the collinear order that was calculated. The order's stiffness depends on distant couplings, which stand in for all longer ones, so the Monte Carlo's figure is rough. The Curie–Weiss temperature is −0.32 K for these classical spins.", "The remaining notes are on the crystal's structure and ground state.", "The magnetic order is undecided, since the lowest states are too close to rank with confidence."]}, "run_times": {"this_property": ["r²SCAN+U single point, 14 runs (24 atoms, spin-polarised): from 51 s to 2.1 min (both of those: 36 k-points) on 16 vCPUs (Intel Xeon), summing to 20 min.", "UppASD, classical Heisenberg Monte Carlo temperature scan with the model's ground state (1 spin and 3 couplings per cell, supercells of some thousands of spins): 27 s on 16 vCPUs (AMD EPYC).", "Together these used 5.4 vCPU-hours."]}}